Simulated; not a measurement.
{"formula": "Li3Ce3PaSe8", "space_group": "R-3m", "property": "effective masses", "method": {"name": "r²SCAN+rVV10 without spin–orbit coupling or phonons, as the bare bands' conductivity masses, averaged over each edge's carriers at 300 K", "program": "The DFT code and BoltzTraP2 26.3.1", "known_error": "We have no test on magnets or on bands as narrow as its holes', whose masses depend strongly on the functional, and whose real carriers often hop as small polarons."}, "notes": ["A carrier's mass is the harmonic mean over directions.", "The distance to the next band is the least at one k-point, among the states within 0.1 eV of the edge.", "A density-of-states mass is that of one band with both spins which would hold as many carriers.", "The moments are held in their order, which a real crystal may have lost at 300 K. Another order, even of nearly the same energy, can halve or double a heavy mass.", "Values are capped at 50 mₑ. A heavier mass is only rough, and the interpolation's noise can make it far too light.", "In reality an actinide's 5f bands are much changed by spin–orbit coupling and by correlation, which are left out, so the figures for any edge that is made of them are only a rough guide.", "Coordinates of k are in the reciprocal axes of the conventional cell.", "The remaining notes are on the crystal's structure and ground state.", "Few compounds of Pa have been made, so a missing competing phase is likelier than usual.", "r²SCAN leaves the 4f electron of trivalent Ce at the Fermi level, which can make an insulator a metal. A partly filled 4f shell has several states in r²SCAN, and a calculation can end in one that is up to 0.1 eV per atom above the lowest.", "A partly filled 5f shell has several states in r²SCAN, and a calculation can end in one that is up to 0.1 eV per atom above the lowest, with another gap and another ranking of the magnetic orders.", "r²SCAN puts the filled 5f levels of protactinium too high and the empty ones too low, so the real gap may be much wider than r²SCAN's.", "With spin–orbit coupling a gap in r²SCAN+rVV10 is usually too narrow, so it needn't be nearer the real one than the gap without.", "r²SCAN+rVV10 can choose the wrong magnetic order, or give one to a crystal that really has none."], "caution": "Some of these results are doubtful; see the notes after them.", "structure": {"cell": {"a": 8.5, "c": 19.111}, "sites": [["Li", "9d", 0.5, 0, 0.5], ["Ce", "9e", 0.5, 0, 0], ["Pa", "3a", 0, 0, 0], ["Se", "6c", 0, 0, 0.247], ["Se", "18h", 0.1606, 0.8394, 0.0845]], "relaxed_in": "r²SCAN+rVV10", "starting_structure": "a calculated one from the Alexandria database"}, "values": {"electron_mass_mₑ": 1.6, "electron_masses_by_direction_mₑ": {"in the ab plane": 1.9, "along c": 1.1}, "electron_density_of_states_mass_mₑ": 0.76, "effective_density_of_conduction_states_at_300_K_per_cm3": 1.7e+19, "conduction_bottom_at": "Γ", "distance_to_the_next_conduction_band_of_its_spin_eV": 0.05, "distance_to_the_conduction_bottom_of_the_other_spin_eV": 0.23, "hole_mass_mₑ": "over 50", "hole_masses_by_direction_mₑ": {"in the ab plane": 48, "along c": "over 50"}, "hole_density_of_states_mass_mₑ": 9.5, "effective_density_of_valence_states_at_300_K_per_cm3": 7.4e+20, "valence_top_at": "zone-boundary point k = (0, 0, 1.5)", "distance_to_the_next_valence_band_of_its_spin_eV": 0.27, "distance_to_the_valence_top_of_the_other_spin_eV": 1.69}, "ground_state": {"method": "r²SCAN+rVV10", "program": "dft", "energy_above_hull_meV_per_atom": 47, "magnetic_order": "ferromagnetic", "kind_of_order_is_decided_in_this_method": false}, "notes_on_the_results": {"notes": ["The valence band comes within 0.02 eV of its top at Γ too.", "Holes, whose edge lies at the zone-boundary point k = (0, 0, 1.5): 48.0 mₑ in the ab plane and 120 along c, with a harmonic mean of 60. Their band comes within 0.02 eV of that edge at Γ, where the gap counts as direct. Their density-of-states mass, that of one band with both spins which would hold as many carriers as all their valleys do, is 9.51 mₑ. At the edge's own wavevector, the next band of its spin lies 0.31 eV lower. Among the states within 0.1 eV of the edge, that vertical distance falls to about 0.27 eV. The other spin's edge lies about 1.69 eV lower.", "The gap of these bands, 0.41 eV, is well under HSE06's, 1.61, so their edges may be other states than the real ones, or have other shapes.", "The conduction band may be cerium's 4f, which r²SCAN misplaces.", "The remaining notes are on the crystal's structure and ground state.", "The ground state's moments on protactinium are the spins alone, without the orbital moments that spin–orbit coupling brings. The real moments on protactinium, and their order, may be quite different, or they may vanish.", "The magnetic order is undecided, since the lowest states are too close to rank with confidence.", "The gap depends on the order: in r²SCAN+rVV10 and on the same k-points, another state, with opposed spins and no net moment, has a gap that is 0.10 eV wider."]}, "run_times": {"this_property": ["r²SCAN+rVV10 single point with band energies, 5 runs (15 atoms, 98 k-points, spin-polarised): from 1.8 min (bands at 71 k-points) to 4.7 min (bands at 320 k-points) on 16 vCPUs (Intel Xeon), summing to 15 min.", "BoltzTraP2, band interpolation and Boltzmann transport (15 atoms, 18 bands, 100 irreducible k-points): 6 s on 4 vCPUs (Intel Xeon).", "Together these used 4.0 vCPU-hours."]}}